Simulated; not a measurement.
{"property": "migration barrier of a dopant or an impurity", "host": "Ni", "host_structure": "fcc", "guest": "V", "defect": "V on a site of Ni, paired with a vacancy of Ni", "definition": "The highest point of the lowest path that was found on which the guest can travel without end in at least one direction, counted from the defect's lowest form (a form is a relaxed local minimum). As for diffusion in equilibrium, the path needn't pass through that form, though a guest that starts there has to get out of it first. Only paths on which the vacancy stays within 3.5 Å of the guest's site count, so the path has any way that the vacancy needs round the guest as well as their exchange. It leaves out the energy to form the vacancy.", "method": "Plane-wave PAW DFT in our DFT code, on the host's r²SCAN lattice, with the supercell fixed and all atoms free. Forms were relaxed from many starts and joined by climbing-image elastic bands, in r²SCAN at 420 eV, in 108 sites with 2×2×2 k-points. In all it took 13 relaxations and 9 bands in r²SCAN. r²SCAN's barrier is from single points on the deciding structures, at 520 eV with 5×5×5 k-points. The moments were free, from one start in which none was reversed. There is no zero-point, thermal, spin–orbit or added dispersion term.", "known_errors": "r²SCAN missed 10 measured activation energies of solutes in Cu and Al by 0.23 eV on average (at worst 0.56 too low). No other host was checked. The search can miss a lower form or path. A second one, with other random starts and twice the effort, moved 3 of 97 barriers by over 0.1 eV. VASP, on the same structures, came within 0.02 eV of 18 r²SCAN barriers of closed-shell defects in hosts with a gap, on average, and 0.11 at worst.", "migration_barrier_eV": {"r2SCAN": 1.16}, "r2SCAN_barrier_is_for_travel": "in all three dimensions", "highest_hop_in_which_the_guest_moves": {"top_over_the_lowest_form_eV": {"r2SCAN": 0.96}, "top_over_its_own_lower_end_in_r2SCAN_as_relaxed_eV": 0.94}, "diffusion_by_thermal_vacancies": {"about": "The activation energy is the formation energy, less the binding (positive if they attract), plus the migration barrier, all in r²SCAN.", "r2SCAN_vacancy_formation_eV": 1.52, "r2SCAN_binding_of_the_lowest_pair_eV": -0.01, "r2SCAN_activation_energy_eV": 2.69}, "directions": {"about": "These are r²SCAN's as relaxed, and those by extent count from form A. Directions and planes are in the conventional cell, and stand for their equivalents, which together may span more dimensions than one path does. All but the lowest had a lighter search, and so are upper bounds.", "r2SCAN_barriers_by_extent_of_travel_eV": {"in all three dimensions": 1.14}}, "path": {"about": "Structures and energies here are r²SCAN's as relaxed, before the final single points, and energies count from form A. A letter stands for all of a form's copies by symmetry, and a hop may be taken either way. Up to five of the lowest forms are listed, with those on the path. Other atoms than those named may lie well off their sites.", "forms": {"A": {"r2SCAN_energy_eV": 0.0, "is": "V on a site of Ni, with a site of Ni empty 2.5 Å from its own. Nearest to the guest are 11 Ni at 2.41 to 2.52 Å."}, "B": {"r2SCAN_energy_eV": 0.0, "is": "V on a site of Ni, with a site of Ni empty 3.5 Å from its own. Nearest to the guest are 12 Ni at 2.45 to 2.48 Å."}}, "hops": [{"hop": 1, "between": ["A", "B"], "largest_moves": "Ni by 2.4 Å", "r2SCAN_energies_along_it_eV": [0.0, 0.26, 0.94, 1.14, 0.89, 0.25, 0.0], "is_the_highest": true, "its_moments_or_occupations_change_on_the_way": true}, {"hop": 2, "between": ["A", "A"], "largest_moves": "V by 2.3 Å", "r2SCAN_energies_along_it_eV": [0.0, 0.19, 0.71, 0.94, 0.67, 0.19, 0.0]}], "a_sequence_of_hops_that_repeats": [1, 1, 2], "at_the_highest_saddle": "Nearest to the guest are 12 Ni at 2.40 to 2.63 Å."}, "r2SCAN_as_relaxed_by_sites_in_the_supercell_eV": {"108": 1.14}, "structures": {"about": "The cells are the host's r²SCAN ones. The atoms are those within 4.5 Å of the guest, in Å from it, as r²SCAN relaxed them. The saddle needn't lie beside the lowest form.", "space_group": "Fm-3m (225)", "conventional_cell_ang": [[3.478, 0.0, 0.0], [0.0, 3.478, 0.0], [0.0, 0.0, 3.478]], "supercell_ang": [[0.0, -10.433, 0.0], [-10.433, 0.0, 0.0], [0.0, 0.0, -10.433]], "lowest_form": ["V 0.00 0.00 0.00", "Ni 0.04 1.68 -1.73", "Ni -1.68 -0.04 -1.73", "Ni 0.04 1.68 1.73", "Ni -1.68 -0.04 1.73", "Ni 1.79 1.68 0.00", "Ni -1.68 -1.79 0.00", "Ni 1.80 -0.06 -1.74", "Ni 0.06 -1.80 -1.74", "Ni 1.80 -0.06 1.74", "Ni 0.06 -1.80 1.74", "Ni 1.78 -1.78 0.00", "Ni 0.04 3.38 0.00", "Ni -3.38 -0.04 0.00", "Ni 0.06 -0.06 -3.48", "Ni 0.06 -0.06 3.48", "Ni 3.55 -0.06 0.00", "Ni 0.06 -3.55 0.00", "Ni -1.67 3.39 -1.72", "Ni -3.39 1.67 -1.72", "Ni -1.67 3.39 1.72", "Ni -3.39 1.67 1.72", "Ni -1.68 1.68 -3.47", "Ni -1.68 1.68 3.47", "Ni 1.80 3.41 -1.74", "Ni -3.41 -1.80 -1.74", "Ni 1.80 3.41 1.74", "Ni -3.41 -1.80 1.74", "Ni 1.81 1.68 -3.48", "Ni -1.68 -1.81 -3.48", "Ni 1.81 1.68 3.48", "Ni -1.68 -1.81 3.48", "Ni 3.54 1.68 -1.74", "Ni -1.68 -3.54 -1.74", "Ni 3.54 1.68 1.74", "Ni -1.68 -3.54 1.74", "Ni 1.80 -1.80 -3.47", "Ni 1.80 -1.80 3.47", "Ni 3.54 -1.80 -1.73", "Ni 1.80 -3.54 -1.73", "Ni 3.54 -1.80 1.74", "Ni 1.80 -3.54 1.74"], "highest_saddle": ["V 0.00 0.00 0.00", "Ni -1.66 -0.07 1.74", "Ni -1.66 -0.07 -1.74", "Ni 1.72 1.70 0.00", "Ni -1.66 -1.83 0.00", "Ni 0.10 1.62 1.89", "Ni 0.10 1.62 -1.89", "Ni 1.81 -0.09 -1.74", "Ni 1.81 -0.09 1.74", "Ni 0.07 -1.83 1.73", "Ni 0.07 -1.83 -1.73", "Ni 1.80 -1.82 0.00", "Ni -0.80 2.51 0.00", "Ni -3.36 -0.06 0.00", "Ni 0.08 -0.12 3.51", "Ni 0.08 -0.12 -3.51", "Ni 3.54 -0.08 0.00", "Ni 0.07 -3.60 0.00", "Ni -3.36 1.64 1.73", "Ni -3.36 1.64 -1.73", "Ni 1.79 3.38 1.73", "Ni 1.79 3.38 -1.73", "Ni -1.67 1.63 3.51", "Ni -1.67 1.63 -3.51", "Ni -3.39 -1.83 1.73", "Ni -3.39 -1.83 -1.73", "Ni -1.68 3.41 -1.87", "Ni -1.68 3.41 1.87", "Ni -1.66 -1.84 3.47", "Ni -1.66 -1.84 -3.47", "Ni 3.54 1.65 1.72", "Ni 3.54 1.65 -1.72", "Ni 1.85 1.64 -3.50", "Ni 1.85 1.64 3.50", "Ni -1.66 -3.59 1.72", "Ni -1.66 -3.59 -1.72", "Ni 1.82 -1.84 3.47", "Ni 1.82 -1.84 -3.47", "Ni 3.55 -1.83 1.73", "Ni 3.55 -1.83 -1.73", "Ni 1.81 -3.58 1.73", "Ni 1.81 -3.58 -1.73"]}, "warnings_in_any_run_including_those_set_aside": {"cutoff_below_recommended": "The cutoff of 420 eV is below the recommended 500 eV.", "changed_order": "The magnetic order differs from the initial order or from that of an earlier SCF run.", "neb_electronic_states": "The barrier may be based on energies from two different electronic states."}, "run_times": ["a stretch of the search, which is many r²SCAN relaxations and elastic bands, in our DFT code, 2 runs (107 atoms): 2,656 to 6,616 s each on 32 vCPUs (AMD EPYC).", "r²SCAN single point, at the higher cutoff and on the finer mesh, in our DFT code, 4 runs (107 atoms): 189 to 222 s each on 16 vCPUs (AMD EPYC).", "r²SCAN single point, at the higher cutoff and on the finer mesh, in our DFT code, 8 runs (107 atoms): 1,063 to 1,958 s each on 32 vCPUs (AMD EPYC, Intel Xeon).", "r²SCAN relaxation and single point of a cell without the pair, in our DFT code, 3 runs (107 to 108 atoms): 285 to 486 s each on 16 vCPUs (AMD EPYC).", "r²SCAN relaxation and single point of a cell without the pair, in our DFT code, 6 runs (107 to 108 atoms): 862 to 2,448 s each on 32 vCPUs (AMD EPYC, Intel Xeon)."]}